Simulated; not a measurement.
{"material": "Sc5Pt9Si7", "space_group": "P-6 (174)", "method": "Plane-wave PAW DFT in our DFT code, on a perfect, fully ordered crystal, which may really be disordered, or stable only at another pressure or temperature. The main method, r²SCAN, relaxed it at 0 K within its space group, and searched its primitive cell for a lower electronic or magnetic state. Its Fermi surface is in r²SCAN, PBEsol, LAK (the meta-GGA of Lebeda, Aschebrock and Kümmel), HSE06 and r²SCAN with spin–orbit coupling, all from that structure and any moments, with no further search. Spin–orbit coupling is left out unless it's named. The interpolated bands were cut into sheets at a row of energies, for a thermal mean at 295 K, and Chambers's formula was summed over the electrons' semiclassical orbits on them, without magnetic breakdown. Except in any section on phonons, the scattering isn't calculated. Every state is assumed to have either the same mean free path λ or the same relaxation time, whose size then cancels from the weak-field Hall coefficient.", "definitions": "The Hall tensor R is that of E = (R B) × J, and is negative for electrons. Its mean is a third of its trace. The Hall density is 1/|eR|, from that mean, and counts the carriers only for a single round pocket. ρλ is the resistivity times an equal path, and its mean is that of the mean conductivity. The Hall mobility is the size of the mean R over the mean resistivity, so in an anisotropic metal it mixes directions. It's left out where the anisotropy is extreme, or puts it above the mobility for every choice of axes. The ballistic conductance is per area of the named plane. x lies along a, y in the plane of a and b, and z at right angles to both.", "tests": "Our tests, as shares of a Hall tensor's largest component (or of 0.5e-10 m³/C, if that is more), for assumed scattering: in the main method, finer meshes and sheets moved about 4,000 metals' tensors at 0 K by a median 0.3%, about one in 100 by over 10%, and the worst by 56%. Our own sum over the triangles stands in for the orbits where the usual sheets failed, where ρλ differs over tenfold between directions, or where the tensors at 0 and 295 K lie very far apart. In PBEsol, VASP with BoltzTraP2 repeated 131 cells of up to 8 atoms within a median 2.5% for equal paths and 5% for equal times, though a tenth were over about 20% off, and the worst 73%. The finer settings moved the mean transverse magnetoresistance at 100 T nm by a median 0.3% of itself and up to 20%, where it's over 0.001%. HSE06's k-mesh is twice as coarse as the others', and neither it nor the phonons' meshes were tested.", "lab_check": "Our Hall coefficients missed their lab check, which was fixed beforehand for equal paths. In 15 nonmagnetic compounds at room temperature, two of them silicides and none an aluminide, the main method's differed from the measured ones by a median 59%, with one sign wrong, and 5 of 14 elements' signs were wrong too. For equal times the compounds' differed by 57%, with no sign wrong. With the phonons' own scattering they differed by 39%, with no sign wrong, in the 14 that gave a value. Most of the measurements are of films or were read off figures, and three doubtful ones were left out. Other studies of three of our worst misses, which we looked for only afterwards, differ from those used by up to tenfold and lie nearer to ours, so these figures may overstate our errors up to twofold.", "doubts": ["Some of these results are doubtful; see the notes after them."], "with_the_phonons'_scattering": "Its phonons weren't calculated, so its stability is unchecked too.", "Hall_coefficient_at_295_K_for_assumed_scattering_1e-10_m3_C": {"r²SCAN": {"equal_mean_free_paths": {"field along a": 30.2, "field along c": -26.6, "mean": 11.3}, "equal_relaxation_times": {"field along a": 24.2, "field along c": -29.1, "mean": 6.45}}, "PBEsol": {"equal_mean_free_paths": {"field along a": 32.6, "field along c": -20.8, "mean": 14.8}, "equal_relaxation_times": {"field along a": 21.9, "field along c": -28.8, "mean": 5.0}}, "LAK": {"equal_mean_free_paths": {"field along a": 30.2, "field along c": -27.0, "mean": 11.2}, "equal_relaxation_times": {"field along a": 22.2, "field along c": -31.3, "mean": 4.39}}, "HSE06": {"equal_mean_free_paths": {"field along a": 32.5, "field along c": -22.8, "mean": 14.1}, "equal_relaxation_times": {"field along a": 22.1, "field along c": -34.6, "mean": 3.18}}, "r²SCAN with spin–orbit coupling": {"equal_mean_free_paths": {"field along a": 29.8, "field along c": -25.5, "mean": 11.4}, "equal_relaxation_times": {"field along a": 24.4, "field along c": -25.0, "mean": 7.91}}}, "its_mean_for_equal_paths": {"sign": "All 5 methods with a value have it positive, though they share that assumption.", "range_across_methods_1e-10_m3_C": 3.6, "as_percent_of_their_mean_size": 29.0}, "from_that_mean": {"r²SCAN": {"sign": "as of holes", "Hall_density_1e22_per_cm3": 0.553, "Hall_density_per_atom": 0.0882, "Hall_mobility_for_each_nm_of_path_cm2_V_s": 1.63}, "PBEsol": {"sign": "as of holes", "Hall_density_1e22_per_cm3": 0.423, "Hall_density_per_atom": 0.0674, "Hall_mobility_for_each_nm_of_path_cm2_V_s": 2.07}, "LAK": {"sign": "as of holes", "Hall_density_1e22_per_cm3": 0.559, "Hall_density_per_atom": 0.0892, "Hall_mobility_for_each_nm_of_path_cm2_V_s": 1.61}, "HSE06": {"sign": "as of holes", "Hall_density_1e22_per_cm3": 0.443, "Hall_density_per_atom": 0.0706, "Hall_mobility_for_each_nm_of_path_cm2_V_s": 1.99}, "r²SCAN with spin–orbit coupling": {"sign": "as of holes", "Hall_density_1e22_per_cm3": 0.55, "Hall_density_per_atom": 0.0877, "Hall_mobility_for_each_nm_of_path_cm2_V_s": 1.61}}, "by_band_in_r²SCAN_for_equal_paths": {"about": "The bands near the Fermi level, upwards in energy, but for those with next to no part. Two that a screw axis sticks together on a face of the zone count as one.", "bands": [{"percent_of_the_conductivity": 0.0, "part_of_the_mean_Hall_coefficient_1e-10_m3_C": 0.071}, {"percent_of_the_conductivity": 48.9, "part_of_the_mean_Hall_coefficient_1e-10_m3_C": 15.9}, {"percent_of_the_conductivity": 51.0, "part_of_the_mean_Hall_coefficient_1e-10_m3_C": -4.71}]}, "magnetoresistance": {"about": "The rise of the resistivity in a field, in % and to no finer than 0.001, for equal paths. It depends only on the field times the path. A mean is over fields and currents along x, y and z. These values have no lab check.", "transverse_mean": {"r²SCAN": {"100 T nm": 1.2, "1000 T nm": 52.0}, "PBEsol": {"100 T nm": 1.1, "1000 T nm": 51.0}, "LAK": {"100 T nm": 1.2, "1000 T nm": 52.0}, "HSE06": {"100 T nm": 1.1, "1000 T nm": 51.0}, "r²SCAN with spin–orbit coupling": {"100 T nm": 1.3, "1000 T nm": 54.0}}, "longitudinal_mean": {"r²SCAN": {"100 T nm": 0.62, "1000 T nm": 24.0}, "PBEsol": {"100 T nm": 0.55, "1000 T nm": 23.0}, "LAK": {"100 T nm": 0.63, "1000 T nm": 24.0}, "HSE06": {"100 T nm": 0.59, "1000 T nm": 24.0}, "r²SCAN with spin–orbit coupling": {"100 T nm": 0.71, "1000 T nm": 24.0}}, "in_r²SCAN_at_100_T_nm": {"field along x": {"current along x": 0.94, "current along y": 2.2, "current along z": 0.22}, "field along y": {"current along x": 2.2, "current along y": 0.88, "current along z": 0.22}, "field along z": {"current along x": 1.2, "current along y": 1.2, "current along z": 0.046}}}, "Fermi_surface": {"r²SCAN": {"rho_lambda_1e-16_ohm_m2": {"along a": 101.0, "along c": 42.5, "mean": 69.4}, "mean_speed_1e5_m_s": 2.76, "ballistic_conductance_1e15_S_m2": {"(0001)": 0.148, "(10-10)": 0.0861, "(11-20)": 0.0864, "(10-11)": 0.14}}, "PBEsol": {"rho_lambda_1e-16_ohm_m2": {"along a": 100.0, "along c": 45.3, "mean": 71.4}, "mean_speed_1e5_m_s": 2.55, "ballistic_conductance_1e15_S_m2": {"(0001)": 0.14, "(10-10)": 0.0852, "(11-20)": 0.086, "(10-11)": 0.133}}, "LAK": {"rho_lambda_1e-16_ohm_m2": {"along a": 99.9, "along c": 42.7, "mean": 69.1}, "mean_speed_1e5_m_s": 2.81, "ballistic_conductance_1e15_S_m2": {"(0001)": 0.147, "(10-10)": 0.0869, "(11-20)": 0.0873, "(10-11)": 0.139}}, "HSE06": {"rho_lambda_1e-16_ohm_m2": {"along a": 106.0, "along c": 42.6, "mean": 71.0}, "mean_speed_1e5_m_s": 3.35, "ballistic_conductance_1e15_S_m2": {"(0001)": 0.146, "(10-10)": 0.0825, "(11-20)": 0.0831, "(10-11)": 0.138}}, "r²SCAN with spin–orbit coupling": {"rho_lambda_1e-16_ohm_m2": {"along a": 110.0, "along c": 41.3, "mean": 70.7}, "mean_speed_1e5_m_s": 2.64, "ballistic_conductance_1e15_S_m2": {"(0001)": 0.15, "(10-10)": 0.0814, "(11-20)": 0.082, "(10-11)": 0.141}}}, "at_0_K": {"Hall_coefficient_1e-10_m3_C": {"r²SCAN": {"equal_mean_free_paths": {"field along a": 31.7, "field along c": -10.6, "mean": 17.6}, "equal_relaxation_times": {"field along a": 25.1, "field along c": -17.2, "mean": 11.0}}, "PBEsol": {"equal_mean_free_paths": {"field along a": 33.4, "field along c": -12.2, "mean": 18.2}, "equal_relaxation_times": {"field along a": 23.1, "field along c": -15.6, "mean": 10.2}}, "LAK": {"equal_mean_free_paths": {"field along a": 31.5, "field along c": -10.0, "mean": 17.6}, "equal_relaxation_times": {"field along a": 23.1, "field along c": -18.4, "mean": 9.29}}, "HSE06": {"equal_mean_free_paths": {"field along a": 33.5, "field along c": -10.4, "mean": 18.8}, "equal_relaxation_times": {"field along a": 22.8, "field along c": -24.0, "mean": 7.18}}, "r²SCAN with spin–orbit coupling": {"equal_mean_free_paths": {"field along a": 32.1, "field along c": -12.3, "mean": 17.3}, "equal_relaxation_times": {"field along a": 25.7, "field along c": -13.6, "mean": 12.6}}}, "largest_change_of_a_component_with_finer_meshes_and_sheets_in_r²SCAN": {"equal_mean_free_paths": {"1e-10_m3_C": 0.049, "percent_of_the_largest_component": 0.2}, "equal_relaxation_times": {"1e-10_m3_C": 0.14, "percent_of_the_largest_component": 0.5}}}, "copper_calculated_likewise": {"Hall_coefficient_at_295_K_1e-10_m3_C": {"with_the_phonons'_scattering": {"r²SCAN": -0.399, "PBEsol": -0.389, "RPBE": -0.477}, "equal_mean_free_paths": {"r²SCAN": -0.357, "PBEsol": -0.358, "LAK": -0.35, "HSE06": -0.375}, "equal_relaxation_times": {"r²SCAN": -0.452, "PBEsol": -0.453, "LAK": -0.444, "HSE06": -0.472}}, "transverse_magnetoresistance_at_100_T_nm_percent": {"r²SCAN": 0.027, "PBEsol": 0.027, "LAK": 0.027, "HSE06": 0.028}}, "structure_in_r²SCAN": {"conventional_cell": {"lengths_A": [9.9611, 9.9611, 3.8971], "angles_deg": [90.0, 90.0, 120.0]}, "primitive_vectors_A": [[9.9611, 0.0, 0.0], [-4.9806, 8.6266, 0.0], [0.0, 0.0, 3.8971]], "fractional_sites": [["Sc", 0.0, 0.0, 0.0], ["Sc", 0.3333, 0.6667, 0.5], ["Sc", 0.4367, 0.2082, 0.0], ["Sc", 0.7918, 0.2285, 0.0], ["Sc", 0.7715, 0.5633, 0.0], ["Pt", 0.1168, 0.7309, 0.0], ["Pt", 0.2691, 0.3859, 0.0], ["Pt", 0.6141, 0.8832, 0.0], ["Pt", 0.0171, 0.2497, 0.5], ["Pt", 0.7503, 0.7674, 0.5], ["Pt", 0.2326, 0.9829, 0.5], ["Pt", 0.5051, 0.4564, 0.5], ["Pt", 0.5436, 0.0487, 0.5], ["Pt", 0.9513, 0.4949, 0.5], ["Si", 0.6667, 0.3333, 0.5], ["Si", 0.0932, 0.4772, 0.0], ["Si", 0.5228, 0.6161, 0.0], ["Si", 0.3839, 0.9068, 0.0], ["Si", 0.2387, 0.221, 0.5], ["Si", 0.779, 0.0178, 0.5], ["Si", 0.9822, 0.7613, 0.5]]}, "notes_on_the_results": {"doubts": ["In r²SCAN its ρλ differs 2.4-fold between directions, so a polycrystal's Hall coefficient can lie far from this mean."]}, "run_times": ["r²SCAN relaxation of the crystal, with a search for lower electronic states, in our DFT code (21 atoms): 482 s on 32 vCPUs (AMD EPYC).", "r²SCAN Fermi sheets at 295 K, with their orbits in a magnetic field, in our DFT code (21 atoms): 126 s on 16 vCPUs (AMD EPYC).", "r²SCAN Fermi sheets at 0 K, with their orbits in a magnetic field, in our DFT code, 2 runs (21 atoms): 95 to 215 s each on 16 vCPUs (AMD EPYC 9755, Intel Xeon).", "PBEsol Fermi sheets at 295 K, with their orbits in a magnetic field, in our DFT code (21 atoms): 131 s on 16 vCPUs (AMD EPYC 9755).", "PBEsol Fermi sheets at 0 K, with their orbits in a magnetic field, in our DFT code (21 atoms): 35 s on 16 vCPUs (AMD EPYC 9R45).", "LAK Fermi sheets at 295 K, with their orbits in a magnetic field, in our DFT code (21 atoms): 186 s on 16 vCPUs (AMD EPYC 9755).", "LAK Fermi sheets at 0 K, with their orbits in a magnetic field, in our DFT code (21 atoms): 121 s on 16 vCPUs (AMD EPYC 9755).", "HSE06 Fermi sheets at 295 K, with their orbits in a magnetic field, in our DFT code (21 atoms): 532 s on 16 vCPUs (AMD EPYC 9755).", "HSE06 Fermi sheets at 0 K, with their orbits in a magnetic field, in our DFT code (21 atoms): 858 s on 16 vCPUs (Intel Xeon).", "r²SCAN with spin–orbit coupling Fermi sheets at 295 K, with their orbits in a magnetic field, in our DFT code (21 atoms): 430 s on 16 vCPUs (AMD EPYC).", "r²SCAN with spin–orbit coupling Fermi sheets at 0 K, with their orbits in a magnetic field, in our DFT code (21 atoms): 696 s on 16 vCPUs (AMD EPYC 9755)."]}